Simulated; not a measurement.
{"film": "amorphous In–Ga–Zn oxide (In:Ga:Zn = 4:1:1)", "defect": "an oxygen vacancy", "method": "Plane-wave PAW DFT in VASP 6.6.1, with the potentials In_d, Ga_d_GW, Zn, O and H, at 450 eV, in a periodic amorphous cell of about 72 metal atoms, made self-consistent at the one k-point (¼, ¼, ¼). Each run begins with a rough one in PBEsol, which in a charged cell gives a BRMIX warning, as it starts from neutral atoms. Every run is a single point at a structure that r²SCAN relaxed in our DFT code, in a cell that a learned potential had quenched. A defect's structure is a minimum from a search about one site. It needn't be the lowest there, nor its charge the stable one. The cell has one defect for about 100 O, and a uniform background cancels any charge. Its O are matched to the perfect film's by the least movement, which also names any vacant site, and a distance from the defect is from the nearest of that site and its H. r²SCAN and LAK are meta-GGAs, and HSE06 is a screened hybrid. A shift is a core electron's binding energy, as XPS sees it, less its element's mean in the perfect cell. An initial-state shift has no hole, and is that of the depth of r²SCAN's 1s level, for the metals too. A shift with the hole comes from the cost in total energy of taking an electron from one atom's O 1s, In 3d, Ga 2p or Zn 2p shell and out of the cell, while the valence electrons relax, without spin, and the atoms and the other core electrons are held. That cost less the 1s level's depth is set against its mean over eight O, or two atoms of that metal, drawn at random from the perfect cell, and the difference is added to the initial-state shift. A defect's cell is aligned with the perfect one on the levels of the half of the atoms that lie furthest from the defect. The atoms described are any hydroxyl's O, the nearest metal to any H on metal and, where electrons are trapped, the nearby metal or pair of metals whose spheres gain most s electrons in r²SCAN. Beside an H, those must also match the metals that hold the electrons in our DFT code. If that leaves no O or no metal, the most changed one is added, which is that within 4 Å whose 1s level the defect moves most, up or down. In, Ga and Zn count as bonded to O within 2.65, 2.35 and 2.5 Å, and to H within 2.45, 2.2 and 2.25, and H to O within 1.3.", "film's_making": "The film is modelled by 7 cubic, periodic and stoichiometric cells of 174 atoms, with no surface and no hydrogen of their own. A learned potential cooled each from a melt, at 10 K/ps from 1,900 to 700 K, at no pressure. 1 more of this film's cells was dropped for beginning to crystallise. r²SCAN relaxed the cells to zero pressure, though a cube keeps a shear stress of about 1 GPa, and aged them: it put a vacancy (neutral, and +2) or a proton at each O, or a hydride beside each metal atom, relaxed, undid that and relaxed again, and kept any form that was over 0.04 eV lower with no O–O or metal–metal bond. A wider search can still find lower ones. A sputtered or ALD film isn't made so, and its structure may differ.", "known_errors": "An initial-state shift can have the wrong sign beside a defect: in our first 450 or so defects, r²SCAN's hole added 0.4 to 1.0 eV at a hydroxyl, and took 0.3 to 1.0 eV from a metal with trapped electrons, 0.2 ± 0.1 from a hydride's metal and 0.1 ± 0.2 from an O beside a vacancy. Beside a charged defect that was alone, with no free carriers, the shifts would be roughly 0.2 eV higher for each positive charge and lower for each negative one, which can be 100% of them, and that isn't added. The few drawn atoms leave the zero of the shifts with a hole unsure by about 0.04 eV, or 8% of a shift of 0.5 eV. In five defects' cells, a cutoff of 600 eV or four k-points moved r²SCAN's shifts by at most 0.01 eV, or 2% of their mean size. Between gases, such shifts were within about 5% of those of PySCF with all electrons, though each metal had only two or three gases. No larger cell was tried, and no second code has repeated a film.", "lab_check": "Against hydroxyls' measured O 1s shifts in eight crystalline hydroxides and oxyhydroxides, r²SCAN's were 14% (0.16 eV) off on average, mostly too small, which passes our bar of 25%. LAK's and HSE06's were 12% off. In amorphous InGaZnO₄, ZnGa₂O₄ and ZnAl₂O₄, seven separations of O 1s from a metal's line, less the same in that metal's own oxide, were 92% (0.23 eV) off in r²SCAN, which misses that bar, though the sources themselves scatter by 0.1 to 0.3 eV. The shifts of metal–metal bonds in GaSe and InSe had the right sign and were 33% too small, but are too few for a test. No shift at a vacancy or a hydride was checked.", "series": "XPS shifts: oxygen vacancies in amorphous In–Ga–Zn oxide (In:Ga:Zn = 4:1:1)", "cell": {"name": "cell 7, site 169", "atoms_with_no_defect": "In48 Ga12 Zn12 O102", "side_Å": 13.24, "film's_density_g/cm³": 6.37}, "charge": "0", "metals_about_the_vacant_site_in_the_perfect_film": "In4", "atoms_within_4_Å_of_the_defect_or_described_below,_by_their_numbers_in_this_cell,_xyz_in_Å": "the vacant site: 0.00 0.00 0.00; In 45: -0.73 -0.38 1.83; In 1: -1.76 0.99 -0.38; In 33: -0.13 -1.67 -1.81; In 20: 2.51 0.42 -0.74; O 167: -2.05 -0.86 -1.50; O 95: 2.44 0.37 1.33; O 151: 1.53 -0.58 -2.29; O 149: -1.12 1.94 -2.25; O 92: 0.59 -3.10 -0.40; O 154: -0.54 1.59 2.73; O 122: 0.68 -1.59 2.72; Ga 52: -0.24 2.98 1.55; O 94: 1.45 2.94 0.89; O 120: -2.06 -2.62 1.01; O 82: -1.75 3.03 0.43; O 87: 2.16 2.26 -1.79; O 132: -3.52 0.46 0.71; In 34: 2.73 -1.62 2.00; O 131: 3.34 -1.84 -0.05; In 24: 0.66 2.21 -3.26", "about_this_form": ["In r²SCAN this form's highest filled level lies 0.3 to 0.7 eV under the conduction edge. ", "The perfect film here is a lower form of the cell, to which the search for this defect led, though the drawn atoms are the first form's."], "atoms": [{"line": "O 1s of atom 151", "is": "the most changed O within 4 Å", "neighbours_(and_how_many_O_each_metal_has)": "In at 2.03 Å (4 O), Zn at 2.07 Å (5 O), In at 2.08 Å (5 O)", "from_the_defect_Å": 2.81, "in_the_perfect_film": "Zn at 1.98 Å (5 O), In at 2.06 Å (5 O), In at 2.11 Å (5 O)", "moved_from_there_Å": 0.09, "initial-state_shift_in_r²SCAN_eV": 0.26, "of_which_the_change_from_the_perfect_film_eV": 0.63, "shift_with_the_hole_eV": {"r²SCAN": 0.13, "LAK": 0.13, "HSE06": 0.14}}, {"line": "In 3d of atom 45", "is": "a metal with a share of the trapped electrons", "neighbours": "O at 2.06, 2.18 and 2.20 Å; nearest metal In at 2.79 Å", "from_the_defect_Å": 2.01, "in_the_perfect_film": "O at 2.07, 2.17, 2.18, 2.18, 2.25 and 2.44 Å; nearest metal In at 3.05 Å", "moved_from_there_Å": 0.26, "s_electrons_gained_in_r²SCAN": 0.17, "initial-state_shift_in_r²SCAN_eV": 0.41, "of_which_the_change_from_the_perfect_film_eV": 0.35, "shift_with_the_hole_eV": {"r²SCAN": -0.17, "LAK": -0.21, "HSE06": -0.2}}, {"line": "In 3d of atom 1", "is": "a metal with a share of the trapped electrons", "neighbours": "O at 2.14, 2.18, 2.19, 2.19 and 2.38 Å; nearest metal In at 2.79 Å", "from_the_defect_Å": 2.05, "in_the_perfect_film": "O at 2.11, 2.14, 2.15, 2.15, 2.18 and 2.23 Å; nearest metal In at 3.00 Å", "moved_from_there_Å": 0.21, "s_electrons_gained_in_r²SCAN": 0.07, "initial-state_shift_in_r²SCAN_eV": 0.26, "of_which_the_change_from_the_perfect_film_eV": 0.43, "shift_with_the_hole_eV": {"r²SCAN": -0.21, "LAK": -0.28, "HSE06": -0.26}}], "other_atoms_within_4_Å": {"columns": "the atom (and its neighbours), its distance from the defect in Å, its initial-state shift in r²SCAN, and the change in that from the perfect film, in eV", "rows": ["In 33 (4 O, was 5 O) 2.47 0.69 0.48", "In 20 (5 O) 2.65 0.07 0.27", "O 167 (In4) 2.68 0.24 0.31", "O 95 (In3) 2.80 -0.16 0.48", "O 149 (In4) 3.17 0.18 -0.03", "O 92 (In2Ga) 3.18 0.56 0.21", "O 154 (In2Ga) 3.21 0.16 -0.05", "O 122 (In3) 3.22 0.02 0.06", "Ga 52 (4 O) 3.37 -0.25 -0.10", "O 94 (InGaZn) 3.40 -0.27 -0.11", "O 120 (In2Ga, was In3Ga) 3.48 0.25 -0.15", "O 82 (In2Ga2, was InGa2) 3.52 0.46 -0.09", "O 87 (In2Zn) 3.60 -0.21 0.08", "O 132 (In4) 3.62 -0.30 -0.30", "In 34 (5 O) 3.75 -0.26 0.20", "O 131 (In4, was In3) 3.81 -0.03 0.27", "In 24 (5 O) 3.99 0.14 0.08"]}, "initial-state_shifts_in_r²SCAN_of_the_cell's_101_O": {"mean_change_from_the_perfect_film_of_the_13_within_4_Å_eV": 0.1, "greatest_eV": {"here": 1.27, "at_the_same_sites_in_the_perfect_film": 1.26}, "number_over_+0.8_eV": {"here": 3, "at_the_same_sites_in_the_perfect_film": 3}}, "mean_seconds_for_one_hole_on_16_vCPUs,_with_the_last_two_starting_from_r²SCAN's_orbitals": {"the start in PBEsol": 312, "r²SCAN": 505, "LAK": 620, "HSE06": 2817}, "run_times": ["r²SCAN ground state, with core levels and field gradients, in VASP, 2 runs (173 to 174 atoms): 835 to 874 s each on 16 vCPUs (AMD EPYC).", "single points with a core hole in r²SCAN, then LAK, then HSE06, in VASP, 3 runs (173 atoms): 3,444 to 5,076 s each on 16 vCPUs (AMD EPYC, Intel Xeon).", "LAK ground state, with core levels and field gradients, in VASP (173 atoms): 742 s on 16 vCPUs (Intel Xeon).", "HSE06 ground state, with core levels and field gradients, in VASP (173 atoms): 4,250 s on 16 vCPUs (AMD EPYC)."]}